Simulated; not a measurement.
{"formula": "Ir3Zn8", "space_group": "C2/m", "property": "electric field gradients and quadrupole couplings", "method": {"name": "r²SCAN", "program": "dft", "known_error": "These runs use's own PAW data, which differ from the ground state's."}, "notes": ["The gradients are for atoms at rest. Vzz is the tensor's principal value of largest size. A coupling is the size of eQVzz/h, for the isotope's tabulated quadrupole moment Q (Stone, IAEA, INDC(NDS)-0833, 2021). A site's number counts its element's sites in the structure's order.", "Spin–orbit coupling is left out, which can move the gradients at and beside Ir. In our tests it moved some heavy elements' by next to nothing, and Bi's in Bi₂Se₃ by over half."], "caution": "Some of these results are doubtful; see the notes after them.", "values": {"sites": {"Ir1": {"Vzz_1e21_V_per_m2": -12.0, "asymmetry": 0.16, "Vzz_axis": "at 89° to its shortest bond (to Zn)", "isotope": "191Ir", "quadrupole_coupling_size_MHz": 237, "highest_NQR_line_MHz": 119}, "Ir2": {"Vzz_1e21_V_per_m2": 5.53, "asymmetry": 0.77, "Vzz_axis": "along b", "isotope": "191Ir", "quadrupole_coupling_size_MHz": 109, "highest_NQR_line_MHz": 59.7}, "Zn1": {"Vzz_1e21_V_per_m2": -4.4, "asymmetry": 0.43, "isotope": "67Zn", "quadrupole_coupling_size_MHz": 13.0, "highest_NQR_line_MHz": 3.76}, "Zn2": {"Vzz_1e21_V_per_m2": -3.89, "asymmetry": 0.35, "isotope": "67Zn", "quadrupole_coupling_size_MHz": 11.5, "highest_NQR_line_MHz": 3.36}, "Zn3": {"Vzz_1e21_V_per_m2": -0.94, "asymmetry": 0.42, "isotope": "67Zn", "quadrupole_coupling_size_MHz": 2.77, "highest_NQR_line_MHz": 0.804}, "Zn4": {"Vzz_1e21_V_per_m2": 8.74, "asymmetry": 0.49, "isotope": "67Zn", "quadrupole_coupling_size_MHz": 25.8, "highest_NQR_line_MHz": 7.42}}}, "structure": {"cell": {"a": 9.332, "b": 3.133, "c": 10.555, "beta": 104.06}, "sites": [["Ir", "2a", 0, 0, 0], ["Ir", "4i", 0.0956, 0, 0.6447], ["Zn", "4i", 0.1783, 0, 0.2734], ["Zn", "4i", 0.272, 0, 0.9084], ["Zn", "4i", 0.3678, 0, 0.5434], ["Zn", "4i", 0.4547, 0, 0.1792]], "relaxed_in": "r²SCAN", "starting_structure": "a calculated one from the Alexandria database"}, "ground_state": {"method": "r²SCAN", "program": "dft", "energy_above_hull_meV_per_atom": 50, "magnetic_order": "none"}, "notes_on_the_results": {"notes": ["By Löwdin's projections in the DFT code, Ir1's d orbitals hold 8.58 electrons, and dxy + dx²−y² − (dxz + dyz)/2 − dz² is −0.05, with z along the axis of Vzz; Ir2's d orbitals hold 8.57 electrons, and dxy + dx²−y² − (dxz + dyz)/2 − dz² is +0.12, with z along the axis of Vzz. These counts move charge from anions to cations, so they compare only between sites with like neighbours, and to about 0.03 electron. A positive imbalance makes Vzz more positive, but uneven p orbitals, which aren't counted, often outweigh it.", "The gradient at Ir1 and Ir2 is less sure than the known error says.", "At Zn1, Zn2, Zn3 and Zn4, a coarser mesh of k-points may change the gradient by up to a quarter, or by 0.04 × 10²¹ V/m² where it is small."]}, "run_times": {"this_property": ["r²SCAN single point with electric field gradients (11 atoms, 1,280 k-points): 2.2 min on 4 vCPUs (Intel Xeon).", "r²SCAN single point with electric field gradients on a coarser k-mesh as a check (11 atoms, 640 k-points): 76 s on 4 vCPUs (Intel Xeon).", "r²SCAN single point (11 atoms, 640 k-points): 19 s on 16 vCPUs (AMD EPYC).", "Together these used 19 vCPU-minutes."]}}